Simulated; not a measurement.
{"series": "surface segregation, as the face changes (dopant: P; crystal: Ge; cover: Cl)", "what_changes": "the face", "about": "These values are gathered from the members' own records, and the series may have further members that aren't given here. A pair of members is compared in the methods that have both. The methods disagree on it if two put it in opposite orders, each by more than any stated margin, and it's otherwise too close to tell if one is within that margin. Signs are counted likewise. A percentage is null where the mean size is within the margin. Agreement between methods doesn't show that they're right.", "quantities": [{"quantity": "the segregation energy from a deep layer to the lowest site in the outermost layer of the atoms that it replaces, with any cover left in place, in eV", "methods_and_checks": ["Plane-wave PAW DFT on slabs in the DFT code, with no zero-point terms. The structures were relaxed with r²SCAN+rVV10, and any other method is a single point on those. This sort of step missed our check against measurements. Against 6 measured segregation enthalpies on Si(001) and Ge(001), r²SCAN+rVV10 was off by 0.29 eV on average (53% of their mean size), and too low in 4. On the same structures the error was 0.30 eV (53%) in HSE06-D3(BJ), 0.26 eV (47%) in rev-vdW-DF2, 0.28 eV (51%) in RPBE. Of 9 differences over 0.3 eV between those cases, r²SCAN+rVV10 had the right sign in 8, and was off by 0.39 eV (72%) on average. The references are all one laboratory's, from growth that may not have reached equilibrium, and no compound was checked. RPBE has no dispersion term, so can put a state that dispersion binds, as it does a large adsorbed molecule, far too high. The methods' agreement is therefore also counted without it. "], "members": [{"member": "(001)-2×1, in a cell of four dimers", "note": "The program warned of one of its states in HSE06-D3(BJ).", "r²SCAN+rVV10": 0.21, "HSE06-D3(BJ)": 0.21, "rev-vdW-DF2": 0.16, "RPBE": 0.18}, {"member": "(110)", "note": "The program warned of one of its states in HSE06-D3(BJ).", "r²SCAN+rVV10": -0.37, "HSE06-D3(BJ)": -0.3, "rev-vdW-DF2": -0.37, "RPBE": -0.35}], "agreement": {"margin": 0.03, "all methods but RPBE": {"on_each_member's_sign": {"agree": 2, "disagree": 0}, "on_each_pair's_order": {"agree": 1, "disagree": 0}}, "all methods": {"on_each_member's_sign": {"agree": 2, "disagree": 0}, "on_each_pair's_order": {"agree": 1, "disagree": 0}}, "HSE06-D3(BJ) against r²SCAN+rVV10": {"on_each_member's_sign": {"agree": 2, "disagree": 0}, "on_each_pair's_order": {"agree": 1, "disagree": 0}, "mean_difference": 0.035, "mean_absolute_difference_as_percent_of_the_mean_size": 12.1, "mean_absolute_difference_in_changes_between_members_as_percent_of_their_mean_size": 12.1}, "rev-vdW-DF2 against r²SCAN+rVV10": {"on_each_member's_sign": {"agree": 2, "disagree": 0}, "on_each_pair's_order": {"agree": 1, "disagree": 0}, "mean_difference": -0.025, "mean_absolute_difference_as_percent_of_the_mean_size": 8.6, "mean_absolute_difference_in_changes_between_members_as_percent_of_their_mean_size": 8.6}, "RPBE against r²SCAN+rVV10": {"on_each_member's_sign": {"agree": 2, "disagree": 0}, "on_each_pair's_order": {"agree": 1, "disagree": 0}, "mean_difference": -0.005, "mean_absolute_difference_as_percent_of_the_mean_size": 8.6, "mean_absolute_difference_in_changes_between_members_as_percent_of_their_mean_size": 8.6}}}, {"quantity": "the segregation energy from a deep layer to the lowest site in the second outermost layer of the atoms that it replaces, with any cover left in place, in eV", "methods_and_checks": ["Plane-wave PAW DFT on slabs in the DFT code, with no zero-point terms. The structures were relaxed with r²SCAN+rVV10, and any other method is a single point on those. This sort of step missed our check against measurements. Against 6 measured segregation enthalpies on Si(001) and Ge(001), r²SCAN+rVV10 was off by 0.29 eV on average (53% of their mean size), and too low in 4. On the same structures the error was 0.30 eV (53%) in HSE06-D3(BJ), 0.26 eV (47%) in rev-vdW-DF2, 0.28 eV (51%) in RPBE. Of 9 differences over 0.3 eV between those cases, r²SCAN+rVV10 had the right sign in 8, and was off by 0.39 eV (72%) on average. The references are all one laboratory's, from growth that may not have reached equilibrium, and no compound was checked. RPBE has no dispersion term, so can put a state that dispersion binds, as it does a large adsorbed molecule, far too high. The methods' agreement is therefore also counted without it. "], "members": [{"member": "(001)-2×1, in a cell of four dimers", "note": "The program warned of one of its states in HSE06-D3(BJ).", "r²SCAN+rVV10": -0.25, "HSE06-D3(BJ)": -0.24, "rev-vdW-DF2": -0.29, "RPBE": -0.31}, {"member": "(110)", "note": "The program warned of one of its states in HSE06-D3(BJ).", "r²SCAN+rVV10": -0.3, "HSE06-D3(BJ)": -0.14, "rev-vdW-DF2": -0.48, "RPBE": -0.41}], "agreement": {"margin": 0.03, "all methods but RPBE": {"on_each_member's_sign": {"agree": 2, "disagree": 0}, "on_each_pair's_order": {"agree": 0, "disagree": 1}}, "all methods": {"on_each_member's_sign": {"agree": 2, "disagree": 0}, "on_each_pair's_order": {"agree": 0, "disagree": 1}}, "HSE06-D3(BJ) against r²SCAN+rVV10": {"on_each_member's_sign": {"agree": 2, "disagree": 0}, "on_each_pair's_order": {"agree": 0, "disagree": 1}, "mean_difference": 0.085, "mean_absolute_difference_as_percent_of_the_mean_size": 30.9, "mean_absolute_difference_in_changes_between_members_as_percent_of_their_mean_size": 300.0}, "rev-vdW-DF2 against r²SCAN+rVV10": {"on_each_member's_sign": {"agree": 2, "disagree": 0}, "on_each_pair's_order": {"agree": 1, "disagree": 0}, "mean_difference": -0.11, "mean_absolute_difference_as_percent_of_the_mean_size": 40.0, "mean_absolute_difference_in_changes_between_members_as_percent_of_their_mean_size": 280.0}, "RPBE against r²SCAN+rVV10": {"on_each_member's_sign": {"agree": 2, "disagree": 0}, "on_each_pair's_order": {"agree": 1, "disagree": 0}, "mean_difference": -0.085, "mean_absolute_difference_as_percent_of_the_mean_size": 30.9, "mean_absolute_difference_in_changes_between_members_as_percent_of_their_mean_size": 100.0}}}, {"quantity": "the segregation energy from a deep layer to a bare top site, whose covering atom goes to the gas as half a molecule, in eV", "methods_and_checks": ["Plane-wave PAW DFT on slabs in the DFT code, with no zero-point terms. The structures were relaxed with r²SCAN+rVV10, and any other method is a single point on those. This sort of step missed our check against measurements. Against 6 measured segregation enthalpies on Si(001) and Ge(001), r²SCAN+rVV10 was off by 0.29 eV on average (53% of their mean size), and too low in 4. On the same structures the error was 0.30 eV (53%) in HSE06-D3(BJ), 0.26 eV (47%) in rev-vdW-DF2, 0.28 eV (51%) in RPBE. Of 9 differences over 0.3 eV between those cases, r²SCAN+rVV10 had the right sign in 8, and was off by 0.39 eV (72%) on average. The references are all one laboratory's, from growth that may not have reached equilibrium, and no compound was checked. RPBE has no dispersion term, so can put a state that dispersion binds, as it does a large adsorbed molecule, far too high. The methods' agreement is therefore also counted without it. "], "members": [{"member": "(001)-2×1, in a cell of four dimers", "note": "The program warned of one of its states in HSE06-D3(BJ).", "r²SCAN+rVV10": 0.66, "HSE06-D3(BJ)": 0.55, "rev-vdW-DF2": 0.75, "RPBE": 0.39}, {"member": "(110)", "note": "The program warned of one of its states in HSE06-D3(BJ).", "r²SCAN+rVV10": -0.18, "HSE06-D3(BJ)": -0.29, "rev-vdW-DF2": -0.15, "RPBE": -0.64}], "agreement": {"margin": 0.03, "all methods but RPBE": {"on_each_member's_sign": {"agree": 2, "disagree": 0}, "on_each_pair's_order": {"agree": 1, "disagree": 0}}, "all methods": {"on_each_member's_sign": {"agree": 2, "disagree": 0}, "on_each_pair's_order": {"agree": 1, "disagree": 0}}, "HSE06-D3(BJ) against r²SCAN+rVV10": {"on_each_member's_sign": {"agree": 2, "disagree": 0}, "on_each_pair's_order": {"agree": 1, "disagree": 0}, "mean_difference": -0.11, "mean_absolute_difference_as_percent_of_the_mean_size": 26.2, "mean_absolute_difference_in_changes_between_members_as_percent_of_their_mean_size": 0.0}, "rev-vdW-DF2 against r²SCAN+rVV10": {"on_each_member's_sign": {"agree": 2, "disagree": 0}, "on_each_pair's_order": {"agree": 1, "disagree": 0}, "mean_difference": 0.06, "mean_absolute_difference_as_percent_of_the_mean_size": 14.3, "mean_absolute_difference_in_changes_between_members_as_percent_of_their_mean_size": 7.1}, "RPBE against r²SCAN+rVV10": {"on_each_member's_sign": {"agree": 2, "disagree": 0}, "on_each_pair's_order": {"agree": 1, "disagree": 0}, "mean_difference": -0.365, "mean_absolute_difference_as_percent_of_the_mean_size": 86.9, "mean_absolute_difference_in_changes_between_members_as_percent_of_their_mean_size": 22.6}}}]}